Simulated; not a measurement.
{"formula": "Th2O(PO4)2", "space_group": "Cmce", "property": "band gap under pressure", "method": {"name": "r²SCAN, from cells of slightly less and more volume with the shape and atoms relaxed, at 0 K", "program": "dft", "known_error": "In our tests of r²SCAN on nine mostly stiff crystals without moments, the gap's dE/d ln V was on average 1.0 eV from the measured one and its dE/dP 7 meV per GPa, though a soft crystal's error per GPa can be many times that."}, "notes": ["The slopes leave out spin–orbit coupling, which can change them.", "The remaining notes are on the crystal's structure and ground state.", "The gap in r²SCAN is typically 20 to 30% too narrow, by our tests."], "caution": "Some of these results are doubtful; see the notes after them.", "structure": {"cell": {"a": 7.219, "b": 9.266, "c": 12.915}, "sites": [["Th", "8f", 0, 0.2072, 0.0725], ["P", "8f", 0, 0.1104, 0.3595], ["O", "4a", 0, 0, 0], ["O", "8f", 0, 0.0519, 0.6236], ["O", "8f", 0, 0.1462, 0.2448], ["O", "16g", 0.167, 0.1822, 0.416]], "relaxed_in": "r²SCAN", "starting_structure": "a calculated one from the Materials Project"}, "values": {"gap_slope_with_pressure_meV_per_GPa": null, "gap_slope_with_log_volume_eV": null, "least_direct_gap_slope_with_log_volume_eV": null, "hydrostatic_bulk_modulus_GPa": 131}, "ground_state": {"method": "r²SCAN", "program": "dft", "energy_above_hull_meV_per_atom": 9, "band_gap_eV": 5.76, "band_gap_with_spin_orbit_eV": 5.66, "magnetic_order": "none"}, "notes_on_the_results": {"notes": ["With 2% less and more volume (steps of 0.02 in ln V), and the shape and atoms relaxed, the pressure changes by +2.74 and −2.50 GPa, which is a bulk modulus of 131 GPa. Each 1% of volume changes a by 0.44%, b by 0.32% and c by 0.25%.", "The r²SCAN gap changes by +43 meV when squeezed and by −78 meV when stretched. Those make no single slope. The squeezed side alone gives a dE/d ln V of −2.16 eV and the stretched side −3.89, and neither counts as a result.", "The least direct gap changes by +43 meV when squeezed and by −78 meV when stretched. Those make no single slope. The squeezed side alone gives a dE/d ln V of −2.16 eV and the stretched side −3.89, and neither counts as a result."]}, "run_times": {"this_property": ["r²SCAN relaxation in a fixed cell, 6 runs (26 atoms, 100 k-points): from 23 s (2 steps) to 42 s (5 steps) on 16 vCPUs (Intel Xeon), summing to 3.2 min.", "r²SCAN single point with band energies, 3 runs (26 atoms, 24 k-points, bands at 23 k-points): 7 to 13 s each on 16 vCPUs, summing to 32 s.", "Together these used 60 vCPU-minutes."]}}